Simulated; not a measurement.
{"material": "amorphous Ga₀.₆Zr₀.₄O₁.₄₆N₀.₁₆ on monolayer WSe₂", "family": "amorphous insulators on monolayer channels", "design": {"channel": "WSe2", "host": "Ga", "guest": "Zr", "share": 0.4, "nitrogen": 0.1}, "what": "one periodic stack of amorphous Ga₀.₆Zr₀.₄O₁.₄₆N₀.₁₆ and monolayer WSe₂, with two interfaces", "formula": "Ga30W12Zr20H8N8O77Se24", "method": "A stack is periodic, with one perfect trigonal prismatic sheet of 12 formula units between the two faces of a film of the insulator. The film was melted and quenched alone by the learned potential PET-MAD, with every mass set to 25 u, and four hydrogens on each face, which extra anions balance (two H₂O in an oxide). Restraints kept it within 21 Å, the anions apart, and each hydrogen on an anion near its face. That potential, with D3's dispersion, laid the sheet on the film and set the stack's height. Then r²SCAN+rVV10 relaxed its atoms for up to about eight steps at Γ, and r²SCAN at one other k-point lined up the sheet and the film's middle by the potentials at their atoms. The insulator's edges are medians over 6 cells of the glass alone, which PET-MAD quenched and r²SCAN relaxed. They are from PBE0 with 1/ε∞ of exact exchange, in one snapshot of PET-MAD's zero-point and 300 K vibrations. The sheet is cut from the 2H crystal, as r²SCAN+rVV10 relaxes that. Its edges are the free sheet's in HSE06, each moved as spin–orbit coupling moves r²SCAN's. The code is our DFT code, but for the crystal, the spin–orbit shifts and the glass's ε∞, which are VASP's.", "check_against_measurements": {"summary": "This method failed its check, against 20 barriers for holes by photoemission on MoS₂ and WS₂ of one or more layers. A change of insulator was 1.31 eV off (root mean square), where 0.5 was allowed and predicting no change gives 1.28. The values were 1.0 eV off, and the worst, one each of TiO₂ and ZnO, 2.5 eV. Three changes of channel on silica were 0.95 eV off, against 0.57. Six conduction edges by internal photoemission were from 0.4 eV too low to 1.4 eV too high. These figures are from before hydrogen was tethered to the anions in the melt. The channel's gap, which the barrier for electrons subtracts, is unchecked, as are the density, the permittivity and the bonds.", "properties": {}}, "caveats": ["The barriers rest on the dipoles of the film's faces, which the potential and the assumed amount of hydrogen set, and the standard errors leave that out. The potential feels no long-range field, and nothing keeps a film unpolarised. So a stack's barriers are for the film's middle, between faces whose own can differ by 2 eV. An insulator that is grown on a sheet may meet it quite differently, and its screening of the sheet's gap isn't included.", "A stack has a gap if r²SCAN gives it over 0.3 eV at its one k-point. The others are averaged in, and the mean is unsound if they are the majority.", "By our own rule, a cell is partly crystallised if its cations' strongest Bragg peak is over half a perfect crystal's. Glassy ones have 0.15 to 0.4 of it, and some lie between.", "The hybrid's gaps of these glasses can miss those of real films by about 2 eV either way. Silica's is 9.9 eV against a measured 8.9 (Afanas'ev and Stesmans, 2000).", "The quick quench leaves defects in some films, such as molecules of water, or silicon with under four anions."], "this_stack": {"electron_barrier_ev": 0.383, "hole_barrier_ev": 2.735, "r2scan_gap_at_one_k_point_ev": 2.131}, "mean_of_all_stacks": {"electron_barrier_ev": 0.635, "hole_barrier_ev": 2.481, "percent_with_a_gap": 100.0}, "partly_crystallised": false, "strongest_bragg_peak_of_the_cations": 0.215, "closest_pair_across_without_hydrogen": {"atoms": "Se–Ga", "angstrom": 2.89}, "hydrogens_on_no_anion": 0, "oxygens_with_two_or_more_hydrogens": 0, "quench_ps": 15.0, "structure_from_learned_potential": {"lattice_angstrom": [[11.424, 0.0, 0.0], [-5.712, 9.894, 0.0], [0.0, 0.0, 23.795]], "sites_fractional": [["W", 0.1583, 0.6837, 0.0641], ["Se", 0.8249, 0.3504, 0.9936], ["Se", 0.8259, 0.3512, 0.1338], ["W", 0.3252, 0.0173, 0.0639], ["Se", 0.9926, 0.6839, 0.9935], ["Se", 0.9916, 0.6841, 0.1336], ["W", 0.1586, 0.1841, 0.0637], ["Se", 0.8246, 0.8493, 0.9937], ["Se", 0.8255, 0.8506, 0.1337], ["W", 0.3251, 0.5182, 0.0643], ["Se", 0.9917, 0.1833, 0.9936], ["Se", 0.9917, 0.1829, 0.1328], ["W", 0.4913, 0.8499, 0.0643], ["Se", 0.1589, 0.5176, 0.9939], ["Se", 0.1572, 0.5163, 0.1338], ["W", 0.4919, 0.3534, 0.0639], ["Se", 0.16, 0.018, 0.9942], ["Se", 0.1578, 0.0168, 0.1335], ["W", 0.6582, 0.6838, 0.0638], ["Se", 0.3249, 0.3527, 0.9946], ["Se", 0.3241, 0.3507, 0.134], ["W", 0.8252, 0.0161, 0.0635], ["Se", 0.4914, 0.6839, 0.9941], ["Se", 0.4921, 0.6842, 0.1343], ["W", 0.6597, 0.1849, 0.0643], ["Se", 0.325, 0.85, 0.9946], ["Se", 0.3249, 0.8509, 0.1341], ["W", 0.8253, 0.5176, 0.0635], ["Se", 0.4935, 0.1862, 0.9957], ["Se", 0.4911, 0.1859, 0.1326], ["W", 0.9915, 0.8501, 0.0634], ["Se", 0.6587, 0.5178, 0.9933], ["Se", 0.6592, 0.5181, 0.1339], ["W", 0.9916, 0.3504, 0.0636], ["Se", 0.6582, 0.0166, 0.9947], ["Se", 0.6593, 0.0175, 0.1337], ["O", 0.9724, 0.9229, 0.4563], ["N", 0.6166, 0.9805, 0.6402], ["Zr", 0.1393, 0.4886, 0.4582], ["O", 0.1429, 0.7589, 0.6034], ["Ga", 0.3498, 0.4362, 0.3754], ["O", 0.6407, 0.0022, 0.7602], ["O", 0.3577, 0.2108, 0.889], ["O", 0.2045, 0.8898, 0.4756], ["O", 0.1355, 0.0665, 0.3676], ["Ga", 0.2173, 0.3076, 0.5284], ["O", 0.5439, 0.1177, 0.2423], ["O", 0.3137, 0.1901, 0.7001], ["O", 0.9049, 0.5036, 0.5897], ["Ga", 0.6855, 0.886, 0.5911], ["Zr", 0.3752, 0.3295, 0.6382], ["O", 0.4381, 0.9763, 0.5419], ["Ga", 0.2844, 0.1267, 0.3252], ["N", 0.1114, 0.23, 0.8414], ["O", 0.8468, 0.8528, 0.5619], ["Ga", 0.8692, 0.5459, 0.3659], ["Ga", 0.3857, 0.5954, 0.5766], ["Zr", 0.0132, 0.411, 0.5909], ["O", 0.9167, 0.7915, 0.7793], ["O", 0.3972, 0.2965, 0.3574], ["O", 0.3222, 0.3375, 0.781], ["O", 0.3396, 0.7245, 0.5922], ["N", 0.7129, 0.9658, 0.5171], ["Zr", 0.4076, 0.0965, 0.7429], ["Zr", 0.6529, 0.6746, 0.3662], ["Zr", 0.5241, 0.1044, 0.6134], ["Ga", 0.5546, 0.8625, 0.7048], ["N", 0.6397, 0.7542, 0.7264], ["O", 0.7282, 0.5605, 0.5554], ["N", 0.7756, 0.1496, 0.8525], ["Zr", 0.5788, 0.5589, 0.5061], ["O", 0.2489, 0.6846, 0.4803], ["Ga", 0.5695, 0.6163, 0.6709], ["Zr", 0.2545, 0.7204, 0.7872], ["N", 0.1551, 0.508, 0.7876], ["Zr", 0.8041, 0.256, 0.3872], ["O", 0.4719, 0.5805, 0.3209], ["O", 0.678, 0.2464, 0.5698], ["O", 0.0101, 0.7069, 0.3815], ["Ga", 0.9286, 0.6608, 0.7264], ["O", 0.2165, 0.0437, 0.7966], ["O", 0.8667, 0.244, 0.7246], ["Zr", 0.0809, 0.1238, 0.432], ["O", 0.2612, 0.1532, 0.2526], ["Ga", 0.181, 0.1223, 0.8706], ["O", 0.0847, 0.9302, 0.5893], ["O", 0.191, 0.4593, 0.5473], ["O", 0.3997, 0.5106, 0.8596], ["O", 0.019, 0.4035, 0.3915], ["O", 0.2052, 0.3544, 0.4468], ["O", 0.3984, 0.9481, 0.7902], ["Ga", 0.5766, 0.0091, 0.4901], ["O", 0.5724, 0.4541, 0.6785], ["O", 0.3088, 0.5942, 0.3914], ["Zr", 0.4661, 0.3712, 0.8367], ["O", 0.842, 0.98, 0.6529], ["O", 0.5397, 0.2798, 0.7835], ["Ga", 0.2322, 0.4186, 0.8235], ["O", 0.5763, 0.3719, 0.4913], ["Ga", 0.2328, 0.6988, 0.6552], ["Zr", 0.0577, 0.4228, 0.3047], ["N", 0.8926, 0.1194, 0.416], ["O", 0.9607, 0.6657, 0.5036], ["O", 0.1039, 0.5131, 0.6636], ["O", 0.7242, 0.0836, 0.332], ["Ga", 0.8018, 0.8685, 0.4869], ["O", 0.4968, 0.0416, 0.8956], ["Ga", 0.0583, 0.4011, 0.7268], ["O", 0.6993, 0.5241, 0.3531], ["O", 0.5812, 0.2057, 0.6895], ["O", 0.8772, 0.4203, 0.3188], ["O", 0.4605, 0.8402, 0.2996], ["O", 0.9129, 0.2191, 0.6085], ["Ga", 0.4311, 0.736, 0.44], ["Zr", 0.5563, 0.9543, 0.8403], ["Ga", 0.3682, 0.6632, 0.3124], ["O", 0.1346, 0.7498, 0.8381], ["Zr", 0.0104, 0.0518, 0.5986], ["Zr", 0.9233, 0.7104, 0.5791], ["O", 0.9494, 0.371, 0.5046], ["O", 0.4606, 0.9158, 0.4302], ["Ga", 0.2665, 0.8058, 0.5374], ["Ga", 0.8571, 0.1513, 0.4942], ["O", 0.7872, 0.4207, 0.4288], ["O", 0.7114, 0.1803, 0.4666], ["Ga", 0.0866, 0.867, 0.8175], ["O", 0.7924, 0.8448, 0.3333], ["O", 0.3431, 0.0062, 0.3466], ["O", 0.2093, 0.584, 0.2748], ["O", 0.3436, 0.9847, 0.6676], ["Ga", 0.0271, 0.7923, 0.4471], ["O", 0.6032, 0.8129, 0.4031], ["O", 0.1858, 0.231, 0.6038], ["Ga", 0.8625, 0.8991, 0.8357], ["O", 0.1196, 0.7568, 0.7166], ["Ga", 0.7917, 0.123, 0.6631], ["N", 0.6912, 0.8569, 0.8548], ["Ga", 0.3353, 0.9766, 0.4234], ["O", 0.0606, 0.989, 0.691], ["Ga", 0.8541, 0.865, 0.7103], ["Ga", 0.6567, 0.3803, 0.7216], ["O", 0.2419, 0.1749, 0.4926], ["Zr", 0.566, 0.6793, 0.8165], ["O", 0.7267, 0.7004, 0.4541], ["O", 0.1055, 0.277, 0.7048], ["Ga", 0.1576, 0.9064, 0.6574], ["Ga", 0.8223, 0.1171, 0.7803], ["O", 0.4219, 0.2069, 0.5882], ["O", 0.501, 0.4963, 0.424], ["O", 0.0125, 0.151, 0.5221], ["Zr", 0.5683, 0.3447, 0.402], ["O", 0.4256, 0.7504, 0.8284], ["O", 0.9759, 0.2744, 0.25], ["O", 0.4497, 0.149, 0.4476], ["O", 0.4684, 0.6615, 0.5026], ["O", 0.1905, 0.3449, 0.3296], ["O", 0.6162, 0.222, 0.3585], ["O", 0.4036, 0.4268, 0.5526], ["O", 0.8691, 0.7265, 0.6675], ["Zr", 0.7735, 0.4127, 0.5202], ["O", 0.3654, 0.754, 0.7109], ["O", 0.6336, 0.5508, 0.8245], ["Zr", 0.526, 0.0288, 0.3149], ["O", 0.3827, 0.5136, 0.6508], ["Ga", 0.409, 0.2067, 0.5118], ["O", 0.5886, 0.6982, 0.5989], ["Zr", 0.1452, 0.1598, 0.7465], ["O", 0.8331, 0.4836, 0.7376], ["O", 0.0234, 0.9451, 0.8732], ["O", 0.9129, 0.0197, 0.771], ["Ga", 0.7662, 0.9679, 0.3709], ["H", 0.2062, 0.2996, 0.2984], ["H", 0.3452, 0.1877, 0.2325], ["H", 0.8969, 0.187, 0.2548], ["H", 0.6044, 0.2139, 0.2421], ["H", 0.7762, 0.2387, 0.8552], ["H", 0.8212, 0.1408, 0.8875], ["H", 0.0221, 0.2069, 0.8597], ["H", 0.4385, 0.0796, 0.8904]]}, "structure_after_r2scan": {"lattice_angstrom": [[11.424, 0.0, 0.0], [-5.712, 9.894, 0.0], [0.0, 0.0, 23.795]], "sites_fractional": [["W", 0.1595, 0.7037, 0.0615], ["Se", 0.826, 0.3697, 0.9911], ["Se", 0.8279, 0.3717, 0.132], ["W", 0.3279, 0.0375, 0.061], ["Se", 0.9932, 0.7031, 0.9906], ["Se", 0.9926, 0.704, 0.1313], ["W", 0.1608, 0.2051, 0.0608], ["Se", 0.826, 0.8695, 0.9906], ["Se", 0.8271, 0.8697, 0.1316], ["W", 0.3259, 0.5375, 0.0616], ["Se", 0.9927, 0.2035, 0.9908], ["Se", 0.9941, 0.2032, 0.1306], ["W", 0.4924, 0.8701, 0.0619], ["Se", 0.1599, 0.5375, 0.9908], ["Se", 0.1588, 0.5367, 0.1318], ["W", 0.4928, 0.3722, 0.0613], ["Se", 0.1611, 0.0384, 0.9913], ["Se", 0.1594, 0.0367, 0.1305], ["W", 0.6598, 0.7043, 0.0611], ["Se", 0.3269, 0.3728, 0.9911], ["Se", 0.3257, 0.3707, 0.1319], ["W", 0.8271, 0.0356, 0.0612], ["Se", 0.4922, 0.704, 0.9912], ["Se", 0.4931, 0.7036, 0.1319], ["W", 0.6612, 0.2042, 0.0623], ["Se", 0.3257, 0.8692, 0.9914], ["Se", 0.3261, 0.8709, 0.1321], ["W", 0.8264, 0.537, 0.0611], ["Se", 0.4971, 0.2066, 0.9928], ["Se", 0.4924, 0.2058, 0.1311], ["W", 0.9922, 0.8697, 0.0605], ["Se", 0.6595, 0.5374, 0.9906], ["Se", 0.6602, 0.538, 0.1314], ["W", 0.9932, 0.3706, 0.0612], ["Se", 0.6601, 0.0364, 0.9924], ["Se", 0.6612, 0.0362, 0.1319], ["O", 0.9704, 0.9195, 0.4575], ["N", 0.6166, 0.9756, 0.6407], ["Zr", 0.139, 0.4833, 0.4591], ["O", 0.1413, 0.7535, 0.6039], ["Ga", 0.3484, 0.4308, 0.3767], ["O", 0.6408, 0.9964, 0.7611], ["O", 0.3622, 0.2072, 0.8879], ["O", 0.204, 0.8859, 0.4753], ["O", 0.1364, 0.0557, 0.371], ["Ga", 0.2167, 0.3028, 0.5296], ["O", 0.5439, 0.1118, 0.2403], ["O", 0.3116, 0.1831, 0.7005], ["O", 0.9051, 0.4988, 0.5895], ["Ga", 0.6843, 0.8809, 0.5916], ["Zr", 0.374, 0.3233, 0.6393], ["O", 0.4366, 0.9701, 0.5427], ["Ga", 0.2821, 0.1212, 0.3263], ["N", 0.1132, 0.2215, 0.8425], ["O", 0.845, 0.8481, 0.563], ["Ga", 0.8681, 0.5408, 0.3673], ["Ga", 0.3847, 0.5901, 0.5776], ["Zr", 0.0127, 0.4059, 0.5917], ["O", 0.9183, 0.7849, 0.7797], ["O", 0.3956, 0.2903, 0.3593], ["O", 0.3227, 0.3306, 0.7811], ["O", 0.3372, 0.7185, 0.5929], ["N", 0.7123, 0.9621, 0.5178], ["Zr", 0.4059, 0.0916, 0.7438], ["Zr", 0.6526, 0.6691, 0.3678], ["Zr", 0.5219, 0.0966, 0.6144], ["Ga", 0.5543, 0.8585, 0.7054], ["N", 0.6402, 0.7502, 0.7259], ["O", 0.7267, 0.5536, 0.5561], ["N", 0.7772, 0.1434, 0.8529], ["Zr", 0.5776, 0.5536, 0.507], ["O", 0.2463, 0.6791, 0.4813], ["Ga", 0.5696, 0.6107, 0.6711], ["Zr", 0.255, 0.7125, 0.7877], ["N", 0.1577, 0.5012, 0.7877], ["Zr", 0.8041, 0.2511, 0.388], ["O", 0.4715, 0.5751, 0.3226], ["O", 0.6758, 0.2391, 0.5705], ["O", 0.0076, 0.7031, 0.3823], ["Ga", 0.9289, 0.6557, 0.7271], ["O", 0.2181, 0.0375, 0.7971], ["O", 0.8662, 0.2371, 0.7253], ["Zr", 0.0811, 0.1197, 0.4331], ["O", 0.2531, 0.1591, 0.2561], ["Ga", 0.1828, 0.1152, 0.8742], ["O", 0.0847, 0.926, 0.5894], ["O", 0.1904, 0.4543, 0.548], ["O", 0.4017, 0.5066, 0.8587], ["O", 0.0193, 0.399, 0.3926], ["O", 0.2052, 0.349, 0.4474], ["O", 0.3989, 0.9426, 0.7891], ["Ga", 0.5758, 0.005, 0.4905], ["O", 0.5714, 0.4476, 0.6788], ["O", 0.3077, 0.5887, 0.3928], ["Zr", 0.4686, 0.3684, 0.8366], ["O", 0.8436, 0.9767, 0.6542], ["O", 0.5403, 0.2746, 0.7832], ["Ga", 0.2323, 0.4103, 0.8244], ["O", 0.5742, 0.3652, 0.4922], ["Ga", 0.2308, 0.6931, 0.6561], ["Zr", 0.0587, 0.4194, 0.3055], ["N", 0.8919, 0.1156, 0.4171], ["O", 0.961, 0.6641, 0.5041], ["O", 0.1031, 0.507, 0.6642], ["O", 0.7237, 0.0792, 0.333], ["Ga", 0.8, 0.8637, 0.488], ["O", 0.4992, 0.0476, 0.8925], ["Ga", 0.0573, 0.3943, 0.7275], ["O", 0.698, 0.5184, 0.3543], ["O", 0.5812, 0.1991, 0.6897], ["O", 0.8766, 0.4149, 0.3208], ["O", 0.463, 0.8368, 0.3025], ["O", 0.9105, 0.214, 0.6087], ["Ga", 0.43, 0.7314, 0.4411], ["Zr", 0.5546, 0.9513, 0.8411], ["Ga", 0.3692, 0.6594, 0.314], ["O", 0.1355, 0.7429, 0.8377], ["Zr", 0.01, 0.0462, 0.5994], ["Zr", 0.9212, 0.7041, 0.5795], ["O", 0.9484, 0.3646, 0.5054], ["O", 0.4591, 0.9101, 0.4312], ["Ga", 0.2647, 0.8009, 0.5379], ["Ga", 0.8573, 0.1478, 0.4953], ["O", 0.7866, 0.4161, 0.43], ["O", 0.7102, 0.1768, 0.4675], ["Ga", 0.0885, 0.8616, 0.8182], ["O", 0.793, 0.8395, 0.3362], ["O", 0.344, 0.0025, 0.3459], ["O", 0.2104, 0.5815, 0.2765], ["O", 0.3429, 0.9794, 0.6681], ["Ga", 0.0259, 0.7902, 0.4476], ["O", 0.6031, 0.8077, 0.405], ["O", 0.1846, 0.2264, 0.6047], ["Ga", 0.8635, 0.8912, 0.8366], ["O", 0.1201, 0.7489, 0.7164], ["Ga", 0.7914, 0.1175, 0.6638], ["N", 0.6926, 0.8514, 0.8544], ["Ga", 0.3347, 0.9713, 0.4227], ["O", 0.0604, 0.9824, 0.6919], ["Ga", 0.8536, 0.8596, 0.7109], ["Ga", 0.6568, 0.3739, 0.7216], ["O", 0.2411, 0.1699, 0.4939], ["Zr", 0.5663, 0.6756, 0.816], ["O", 0.7268, 0.6948, 0.4557], ["O", 0.1052, 0.2699, 0.7062], ["Ga", 0.1572, 0.9013, 0.6575], ["Ga", 0.8226, 0.1102, 0.7811], ["O", 0.4198, 0.2004, 0.589], ["O", 0.5003, 0.4913, 0.4253], ["O", 0.0126, 0.1466, 0.523], ["Zr", 0.5669, 0.3385, 0.4027], ["O", 0.426, 0.7467, 0.8292], ["O", 0.9719, 0.2717, 0.2515], ["O", 0.4485, 0.1426, 0.4481], ["O", 0.4664, 0.6554, 0.5035], ["O", 0.1893, 0.3391, 0.3306], ["O", 0.6152, 0.216, 0.3596], ["O", 0.4031, 0.4221, 0.5538], ["O", 0.8699, 0.7214, 0.668], ["Zr", 0.7706, 0.4044, 0.521], ["O", 0.3655, 0.7475, 0.7111], ["O", 0.6352, 0.5484, 0.8215], ["Zr", 0.5272, 0.0267, 0.3134], ["O", 0.3819, 0.508, 0.6515], ["Ga", 0.4077, 0.1999, 0.5125], ["O", 0.5878, 0.6923, 0.5991], ["Zr", 0.1442, 0.1526, 0.7482], ["O", 0.8338, 0.4776, 0.7364], ["O", 0.0245, 0.9376, 0.8734], ["O", 0.9136, 0.0131, 0.7718], ["Ga", 0.7647, 0.9634, 0.3722], ["H", 0.2045, 0.2928, 0.2993], ["H", 0.3361, 0.2067, 0.2352], ["H", 0.8897, 0.1856, 0.2533], ["H", 0.6118, 0.2046, 0.2338], ["H", 0.7813, 0.234, 0.8573], ["H", 0.8208, 0.1298, 0.8876], ["H", 0.0247, 0.1993, 0.8614], ["H", 0.4449, 0.0914, 0.8907]]}, "definitions": "The barrier for holes is the channel's valence edge less the insulator's, and that for electrons is the insulator's conduction edge less the channel's. By our own rule, the glass's valence edge passes over one filled level for every 20 anions, which in oxides usually puts it 0.2 to 0.7 eV under the highest, and with nitrogen can put it further. Its conduction edge passes over up to as many empty levels that are spread over fewer than ten atoms.", "run_times": ["r²SCAN and HSE06 on the channel in our DFT code, 2 runs (3 to 12 atoms): 24 to 45 s each on 16 vCPUs (AMD EPYC, Intel Xeon).", "melt, quench and vibrations of the glass with PET-MAD, 6 runs (118 atoms): 2,119 to 3,354 s each on 4 vCPUs (AMD EPYC).", "r²SCAN relaxation of the glass in our DFT code, 6 runs (118 atoms): 194 to 654 s each on 16 vCPUs (AMD EPYC).", "levels of the glass in our DFT code, once with HSE06 and twice with dielectric-dependent PBE0, 6 runs (118 atoms): 356 to 758 s each on 16 vCPUs (AMD EPYC, Intel Xeon).", "melt and quench of the film with PET-MAD, 16 runs (143 atoms): 2,160 to 3,757 s each on 4 vCPUs (AMD EPYC).", "relaxation of the sheet on the film with PET-MAD and D3, 16 runs (179 atoms): 588 to 1,234 s each on 4 vCPUs (AMD EPYC).", "r²SCAN+rVV10 relaxation of the stack in our DFT code, 16 runs (179 atoms): 93 to 148 s each on 16 vCPUs (AMD EPYC, Intel Xeon)."]}